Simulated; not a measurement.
{"formula": "MnSb3", "space_group": "Im-3", "property": "Mössbauer parameters", "of": {"nucleus": "121Sb"}, "method": {"name": "r²SCAN+rVV10", "program": "dft", "known_error": "In our tests its isomer shifts missed 16 measured ones by 0.5 mm/s on average, and its quadrupole couplings missed 83 measured ones of various elements, three of them Sb's, by 10% in the median."}, "notes": ["The parameters are for atoms at rest. Velocities are for the γ ray of 37.13 keV. The coupling is eQVzz, for the ground level's tabulated quadrupole moment Q of −543 mb (Stone, IAEA, INDC(NDS)-0833, 2021).", "The hyperfine field rests on the calculated magnetic order, leaves out its orbital and dipolar parts, and isn't given as a value. At Sb in Pd₂MnSb it was 15% too large (Phys. Rev. C 13, OSTI 7362589).", "The isomer shift is against InSb, from the density at the nucleus by a straight line that is fitted to the measured shifts of 16 sites. In our tests that line put InSb itself at +0.47 mm/s, and not at zero. How well it ranks similar crystals hasn't been tested.", "Spin–orbit coupling is left out, which can move the gradients at and beside Sb. In our tests it moved some heavy elements' by next to nothing, and Bi's in Bi₂Se₃ by over half.", "The gradients are those of the magnetic state, whose order, uneven filling of the orbitals or slight distortion can give a site a gradient or an asymmetry that the structure's symmetry forbids.", "A range runs over a site's atoms, which the magnetic state makes differ.", "The remaining notes are on the crystal's structure and ground state.", "r²SCAN+rVV10 can give a metal moments that are too large, or that the real one lacks, and can choose the wrong order."], "caution": "The crystal's structure or ground state is in some doubt; see the notes after the results.", "values": {"sites": {"Sb": {"isomer_shift_mm_per_s": {"from": -1.36, "to": -0.98}, "quadrupole_coupling_mm_per_s": {"from": 8.15, "to": 9.45}, "Vzz_1e21_V_per_m2": {"from": -21.5, "to": -18.6}, "asymmetry": {"from": 0.59, "to": 0.7}, "Vzz_axis": "along ⟨100⟩", "contact_hyperfine_field_T": null}}}, "structure": {"cell": {"a": 9.547}, "sites": [["Mn", "8c", 0.25, 0.25, 0.25], ["Sb", "24g", 0, 0.15, 0.345]], "relaxed_in": "r²SCAN+rVV10", "starting_structure": "a calculated one, made by putting other elements into a structure from the Materials Project or the Crystallography Open Database and relaxing it with the learned potential PET-OMat"}, "ground_state": {"method": "r²SCAN+rVV10", "program": "dft", "energy_above_hull_meV_per_atom": 65, "magnetic_order": "antiferromagnetic"}, "notes_on_the_results": {"notes": ["At Sb the calculation gives a contact hyperfine field of size 0.0 to 42.2 T.", "By Löwdin's projections, Sb's valence shell holds 1.75 s and 3.44 p electrons, of which the p orbital along the axis of Vzz holds 1.32 electrons, and the two across it 1.06 each on average. These counts move charge from anions to cations, so they compare only between sites with like neighbours, and to about 0.03 electron. In our tests such counts followed large changes of a gradient, but not always those of about 10%. In a few test crystals an s electron was worth about −19 mm/s of shift, and a p electron +1.", "The remaining notes are on the crystal's structure and ground state.", "In its magnetic order, a distortion strains the crystal by up to 0.5% and shifts atoms by up to 0.01 Å, which is averaged out in the structure that is given."]}, "run_times": {"this_property": ["r²SCAN+rVV10 single point with electric field gradients, 2 runs (32 atoms, spin-polarised): 1.9 min (54 k-points) and 4.0 min (128 k-points) on 16 vCPUs (Intel Xeon).", "r²SCAN+rVV10 single point (32 atoms, 108 k-points, spin-polarised): 5.5 min on 16 vCPUs (Intel Xeon).", "Together these used 3.0 vCPU-hours."]}}